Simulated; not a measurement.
{"formula": "SrCa3La2Sb2O12", "space_group": "P1", "property": "band gap under pressure", "method": {"name": "r²SCAN, from cells of slightly less and more volume with the shape and atoms relaxed, at 0 K", "program": "dft", "known_error": "In our tests of r²SCAN on nine mostly stiff crystals without moments, the gap's dE/d ln V was on average 1.0 eV from the measured one and its dE/dP 7 meV per GPa, though a soft crystal's error per GPa can be many times that."}, "notes": ["The slopes leave out spin–orbit coupling, which can change them.", "The remaining notes are on the crystal's structure and ground state.", "The gap in r²SCAN is typically 20 to 30% too narrow, by our tests."], "values": {"gap_slope_with_pressure_meV_per_GPa": 60.4, "gap_slope_with_log_volume_eV": -8.05, "least_direct_gap_slope_with_log_volume_eV": -8.13, "hydrostatic_bulk_modulus_GPa": 133}, "structure": {"cell": {"a": 5.719, "b": 5.911, "c": 8.215, "alpha": 90.05, "beta": 90.09, "gamma": 90.08}, "sites": [["Sr", "1a", 0.0003, -0.0008, 0.0018], ["Ca", "1a", 0.4883, 0.9548, 0.7495], ["Ca", "1a", 0.5005, 0.4031, 0.5016], ["Ca", "1a", 0.9864, 0.4476, 0.2534], ["La", "1a", 0.4722, 0.5019, -0.0004], ["La", "1a", 0.9754, 0.8988, 0.4981], ["Sb", "1a", 0.4854, 0.9536, 0.2541], ["Sb", "1a", 0.9897, 0.4506, 0.7476], ["O", "1a", 0.1005, 0.4926, 0.5199], ["O", "1a", 0.1749, 0.7249, 0.8073], ["O", "1a", 0.2042, 0.7662, 0.2124], ["O", "1a", 0.2703, 0.2682, 0.8039], ["O", "1a", 0.314, 0.2365, 0.1923], ["O", "1a", 0.3811, 1.0058, 0.4827], ["O", "1a", 0.5756, 0.9071, 0.0221], ["O", "1a", 0.6663, 0.6747, 0.3161], ["O", "1a", 0.7103, 0.6369, 0.6944], ["O", "1a", 0.7704, 0.1334, 0.3021], ["O", "1a", 0.8131, 0.1709, 0.6892], ["O", "1a", 0.8798, 0.4209, 0.9792]], "relaxed_in": "r²SCAN", "starting_structure": "a calculated one from the Materials Project"}, "ground_state": {"method": "r²SCAN", "program": "dft", "energy_above_hull_meV_per_atom": 0, "band_gap_eV": 4.66, "band_gap_with_spin_orbit_eV": 4.66, "magnetic_order": "none"}, "notes_on_the_results": {"notes": ["With 2% less and more volume (steps of 0.02 in ln V), and the shape and atoms relaxed, the pressure changes by +2.79 and −2.54 GPa, which is a bulk modulus of 133 GPa. Each 1% of volume changes a by 0.30%, b by 0.32% and c by 0.38%, and the angles too.", "The r²SCAN gap changes by +162 meV when squeezed and by −160 meV when stretched, so dE/d ln V is −8.05 eV and dE/dP is 60.4 meV per GPa.", "The least direct gap changes by +164 meV when squeezed and by −161 meV when stretched, so its dE/d ln V is −8.13 eV and its dE/dP is 61.0 meV per GPa."]}, "run_times": {"this_property": ["r²SCAN relaxation in a fixed cell, 9 runs (20 atoms, 150 k-points): from 42 s (3 steps) to 84 s (5 steps) on 16 vCPUs (AMD EPYC), summing to 9.3 min.", "r²SCAN single point with band energies, 3 runs (20 atoms, 36 k-points): from 13 s (bands at 38 k-points) to 21 s (bands at 84 k-points) on 16 vCPUs (AMD EPYC), summing to 47 s.", "Together these used 2.7 vCPU-hours."]}}